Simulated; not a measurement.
{"formula": "Mn2Ni5Zn2", "space_group": "C2/m", "property": "magnetic ground state among collinear orders", "method": {"name": "r²SCAN", "program": "dft", "known_error": "On metals of V to Ni other than oxides and halides in our tests, it told rightly whether a magnet has a net moment or is an antiferromagnet in 82 of 96, made strong magnets' net moments 14% too large on average, and gave moments to 13 of 22 that have no magnetic order. Its competing phases and elements may have used any of our builds. Put on one zero, their energies agreed within 0.13 meV per atom in nine of ten, but about one magnetic run in fifty ended in another state."}, "notes": ["The moments are spins alone, and a site's is that within a sphere whose radius is about 0.4 of its atom's shortest bond.", "A label such as Ni1 counts that element's sites, in the structure's order.", "Plain r²SCAN's moments in the antiferromagnetic metals that we tested were about right where the measured ones are large, but 1 to 2 μB too high where those are about 2 μB or less. Plain r²SCAN also gives moments, small or large, to many metals that have no magnetic order."], "caution": "Some of these results are doubtful; see the notes after them.", "structure": {"cell": {"a": 12.153, "b": 2.913, "c": 6.432, "beta": 111.24}, "sites": [["Mn", "4i", 0.4393, 0, 0.6589], ["Ni", "2a", 0, 0, 0], ["Ni", "4i", 0.1094, 0, 0.6761], ["Ni", "4i", 0.2248, 0, 0.3376], ["Zn", "4i", 0.3348, 0, 0.9906]], "relaxed_in": "r²SCAN", "starting_structure": "a calculated one from the Alexandria database"}, "values": {"magnetic_order": "antiferromagnetic", "kind_of_order_is_decided_in_this_method": true, "net_moment_μB_per_formula_unit": 0.0, "site_moments_μB": {"Mn": [3.61, -3.61], "Ni1": [0.68, -0.68], "Ni2": [0.69, -0.69], "Ni3": [0.52, -0.52]}, "list_of_orders": [{"order": "the ground state's order (spins opposed in none of the Mn–Mn pairs at 2.92 Å, none at 4.09 Å and all at 4.54 Å)", "energy_meV_per_magnetic_atom": -17.1}, {"order": "parallel spins", "energy_meV_per_magnetic_atom": 0}, {"order": "spins opposed in 1/3 of the Mn–Mn pairs at 2.92 Å, none at 4.09 Å and all at 4.54 Å", "energy_meV_per_magnetic_atom": 11.3}, {"order": "spins opposed in none of the Mn–Mn pairs at 2.92 Å, all at 4.09 Å and none at 4.54 Å", "energy_meV_per_magnetic_atom": 15.3}, {"order": "spins opposed in all of the Mn–Mn pairs at 2.92 Å, none at 4.09 Å and half at 4.54 Å", "energy_meV_per_magnetic_atom": 36}]}, "ground_state": {"method": "r²SCAN", "program": "dft", "energy_above_hull_meV_per_atom": 89}, "notes_on_the_results": {"notes": ["By their coarse meshes of k-points, the list's energies can be several meV off.", "Spins are opposed in all of the Ni3–Ni3 pairs at 2.44 Å and in none of the Mn–Ni3 pairs at 2.48 Å.", "This is the lowest state found from 26 collinear starts. The list's distances and energies, per Mn or Ni atom, are from rougher runs with fewer k-points, on one structure close to the final one. With the two compared states relaxed and with the full k-points, this state lies 7.3 meV per Mn or Ni atom below parallel spins. The list leaves out further states, from +27 up."]}}